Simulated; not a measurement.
{"formula": "ZrTiAu6", "space_group": "C2/m", "property": "electric field gradients and quadrupole couplings", "method": {"name": "r²SCAN", "program": "dft", "known_error": "These runs use the DFT code's usual PAW data, as the ground state did."}, "notes": ["The gradients are for atoms at rest. Vzz is the tensor's principal value of largest size. A coupling is the size of eQVzz/h, for the isotope's tabulated quadrupole moment Q (Stone, IAEA, INDC(NDS)-0833, 2021). A site's number counts its element's sites in the structure's order.", "Spin–orbit coupling is left out, which can move the gradients at and beside Au. In our tests it moved some heavy elements' by next to nothing, and Bi's in Bi₂Se₃ by over half.", "The gradients are those of the magnetic state, whose order, uneven filling of the orbitals or slight distortion can give a site a gradient or an asymmetry that the structure's symmetry forbids. Where it makes a site's atoms differ, the largest is given. An NQR line leaves out the hyperfine field of that order, which would split it.", "The remaining notes are on the crystal's structure and ground state.", "r²SCAN can give a metal moments that are too large, or that the real one lacks, and can choose the wrong order."], "caution": "Some of these results are doubtful; see the notes after them.", "values": {"sites": {"Zr": {"Vzz_1e21_V_per_m2": 4.45, "asymmetry": 0.19, "isotope": "91Zr", "quadrupole_coupling_size_MHz": 19.0, "highest_NQR_line_MHz": 5.65}, "Ti": {"Vzz_1e21_V_per_m2": 3.89, "asymmetry": 0.16, "isotope": "49Ti", "quadrupole_coupling_size_MHz": 23.2, "highest_NQR_line_MHz": 4.97}, "Au1": {"Vzz_1e21_V_per_m2": -7.25, "asymmetry": 0.13, "Vzz_axis": "at 50° to its shortest bond (to Ti)", "isotope": "197Au", "quadrupole_coupling_size_MHz": 95.9, "highest_NQR_line_MHz": 48.1}, "Au2": {"Vzz_1e21_V_per_m2": -5.26, "asymmetry": 0.04, "Vzz_axis": "at 48° to its shortest bond (to Au)", "isotope": "197Au", "quadrupole_coupling_size_MHz": 69.6, "highest_NQR_line_MHz": 34.8}, "Au3": {"Vzz_1e21_V_per_m2": 3.4, "asymmetry": 0.26, "Vzz_axis": "at 43° to its shortest bond (to Au)", "isotope": "197Au", "quadrupole_coupling_size_MHz": 45.0, "highest_NQR_line_MHz": 22.8}}}, "structure": {"cell": {"a": 8.813, "b": 4.293, "c": 8.562, "beta": 119.06}, "sites": [["Zr", "2a", 0, 0, 0], ["Ti", "2c", 0, 0, 0.5], ["Au", "4i", 0.2478, 0, 0.8675], ["Au", "4i", 0.2517, 0, 0.381], ["Au", "4i", 0.4967, 0, 0.2503]], "relaxed_in": "r²SCAN", "starting_structure": "a calculated one from the Alexandria database"}, "ground_state": {"method": "r²SCAN", "program": "dft", "energy_above_hull_meV_per_atom": 79, "magnetic_order": "antiferromagnetic"}, "notes_on_the_results": {"notes": ["At Au3, a coarser mesh of k-points changes the gradient by 5%.", "By Löwdin's projections in the DFT code, Au1's d orbitals hold 9.62 electrons, and dxy + dx²−y² − (dxz + dyz)/2 − dz² is +0.03, with z along the axis of Vzz; Au2's d orbitals hold 9.65 electrons, and dxy + dx²−y² − (dxz + dyz)/2 − dz² is +0.02, with z along the axis of Vzz; Au3's d orbitals hold 9.67 electrons, and dxy + dx²−y² − (dxz + dyz)/2 − dz² is −0.03, with z along the axis of Vzz. These counts move charge from anions to cations, so they compare only between sites with like neighbours, and to about 0.03 electron. A positive imbalance makes Vzz more positive, but uneven p orbitals, which aren't counted, often outweigh it.", "The gradient at Au1, Au2 and Au3 is less sure than the known error says. Those of linear gold(I) were 11 to 38% too small, and those of square-planar gold(III) up to 1.9 mm/s off, most of all where the measured one is near zero.", "At Zr and Ti, a coarser mesh of k-points may change the gradient by up to a quarter, or by 0.04 × 10²¹ V/m² where it is small."]}, "run_times": {"this_property": ["r²SCAN single point with electric field gradients (16 atoms, 728 k-points, spin-polarised): 12 min on 60 vCPUs (Intel Xeon).", "r²SCAN single point with electric field gradients on a coarser k-mesh as a check (16 atoms, 350 k-points, spin-polarised): 3.0 min on 16 vCPUs (Intel Xeon).", "r²SCAN single point (16 atoms, 360 k-points, spin-polarised): 4.3 min on 16 vCPUs (AMD EPYC).", "Together these used 14 vCPU-hours."]}}